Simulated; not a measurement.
{"formula": "YCo5", "space_group": "P6/mmm", "property": "relaxed structure and formation energy", "method": {"name": "r²SCAN", "program": "dft", "known_error": "On magnetic metals in our tests, it missed measured formation enthalpies by 0.08 eV per atom and volumes by 2% on average. Its competing phases and elements may have used any of our builds. Put on one zero, their energies agreed within 0.13 meV per atom in nine of ten, but about one magnetic run in fifty ended in another state."}, "notes": ["A learned potential took the relaxation's first steps, and DFT finished it. No distortion of lower symmetry was looked for, except any that an order of spins or orbitals brings, so the crystal may be unstable against one.", "The hull is built from a list of measured and predicted phases of these elements, in the same method. Most of those were relaxed by a learned potential and then loosely by DFT, which in a few left the potential's cell as it was.", "In our tests the cohesive energies of 22 transition metals missed by 0.4 eV per atom on average, and a compound carries its elements' errors in proportion.", "The states at the Fermi level are averaged over about 0.1 eV.", "A label such as Co1 counts that element's sites, in the structure's order.", "The formation energy is relative to hcp Y (ferromagnetic in r²SCAN, unlike the real metal; the moments lower that metal by about 40 meV per Y atom) and ferromagnetic fcc Co (lower in r²SCAN than its usual form).", "r²SCAN puts the magnetic metals Cr, Fe and Co too low in energy beside many of their compounds, so one that has been made can seem unstable, most of all where that element is among its competing phases. In our tests, the formation energies of CoSb, Co₂P, Zr₂Co, HfCo₂, FeGe, FeSi and Cr₃Si lay about 0.1 to 0.2 eV per atom above measured ones, but those of Pt's alloys with Cr or Fe (CrPt₃, FePt, FePt₃ and Fe₃Pt) lay about as far below.", "r²SCAN can give a metal moments that are too large, or that the real one lacks, and can choose the wrong order."], "caution": "Some of these results are doubtful; see the notes after them.", "values": {"formation_energy_eV_per_atom": -0.082, "energy_above_hull_meV_per_atom": 14, "cohesive_energy_eV_per_atom": 4.71, "band_gap_eV": 0.0, "states_at_fermi_level_per_eV_per_atom": 0.82, "unenhanced_sommerfeld_coefficient_mJ_per_K2_per_mol_of_atoms": 1.92, "density_g_per_cm3": 7.65, "volume_Å3_per_atom": 13.87, "magnetic_order": "ferromagnetic", "kind_of_order_is_decided_in_this_method": true, "net_moment_μB_per_formula_unit": 8.01, "dimensions_of_bonding": 3, "is_polar": false, "nearest_neighbours_Å": {"Co–Co": 2.41, "Y–Co": 2.88}, "neighbours": {"Y": "18 Co (6 at 2.88 and 12 at 3.16 Å)", "Co1": "9 Co (6 at 2.41 and 3 at 2.88 Å) and 3 Y at 2.88 Å", "Co2": "8 Co (4 at 2.41 and 4 at 2.49 Å) and 4 Y at 3.16 Å [icosahedron]"}, "shortest_distances_of_other_pairs_Å": {"Y–Y": 3.88}, "lowest_mixture_of_other_formulas": [{"formula": "YCo11", "space_group": "I4_1/amd", "share_of_atoms": 0.56, "formation_energy_eV_per_atom": -0.06, "structure_is_from": "our own calculations"}, {"formula": "Y3Co8", "space_group": "Im-3m", "share_of_atoms": 0.44, "formation_energy_eV_per_atom": -0.14, "structure_is_by_analogy": true}], "energy_above_that_mixture_meV_per_atom": 14}, "measured": ["Measured at an unlisted temperature: a = 4.942 Å and c = 3.976 Å (Fizika Metallov i Metallovedenie 37, 119, 1974; COD 1524434). The relaxed volume is 1.0% smaller.", "The measured magnetic order is ferromagnetic, at 4 K, by SQUID magnetometry, on a single crystal (Patrick et al., arXiv:1708.00288, 2017).", "The measured net moment is 8.41 μB per formula unit, at 4 K, by SQUID magnetometry, on a single crystal (Patrick et al., arXiv:1708.00288, 2017).", "The measured ordered moment of its Co atoms is 1.77 μB, the larger of two sites' moments, by polarised neutron diffraction (quoted by Moze et al., Physical Review B, 1996).", "The measured Curie temperature is 987 K (quoted by Patrick et al., arXiv:1708.00288, 2017).", "The measured direction of the moments is along c, by magnetisation measurements (quoted by Patrick and Staunton, arXiv:1910.07436, 2019).", "The measured magnetocrystalline anisotropy constant is 7.38 MJ/m³, at 4.2 K (quoted by Matsumoto et al., arXiv:1405.5673, 2014).", "A real order can be non-collinear, or repeat over a longer distance than any of the few arrangements that are calculated.", "A measured moment includes the orbital part, which a calculation without spin–orbit coupling leaves out.", "An ordered moment that is measured by neutrons includes the orbital part, and in an antiferromagnet is lowered by zero-point fluctuations of the spins, while a calculated one is the spin within a sphere.", "Measured: density 7.6 g/cm³ (X-ray density).", "Measured: density 7.59 g/cm³ (hexagonal).", "Measured: net moment 1.4 μB/atom (at 4 K, by SQUID magnetometry, on a single crystal).", "Measured: saturation moment per atom 1.39 μB (CaCu5 type, 4.2 K).", "Measured: saturation moment per atom 1.37 μB (CaCu5 type, 1.4 K).", "Measured: volume 14.02 Å³/atom (diffraction)."], "structure": {"cell": {"a": 4.98, "c": 3.875}, "sites": [["Y", "1a", 0, 0, 0], ["Co", "2c", "1/3", "2/3", 0], ["Co", "3g", 0.5, 0, 0.5]], "relaxed_in": "r²SCAN", "before_relaxation": {"source": "a measured one from the Crystallography Open Database", "space_group": "P6/mmm", "cell": {"a": 4.942, "c": 3.976}, "sites": [["Y", "1a", 0, 0, 0], ["Co", "2c", "1/3", "2/3", 0], ["Co", "3g", 0.5, 0, 0.5]]}}, "notes_on_the_results": {"notes": ["Another structure of this formula, one built by analogy with a form of LaCo₅, in space group Imma, lies 1 meV per atom below the crystal, which counts as a tie, and has nearly the same volume.", "The relaxed crystal is itself among the listed phases, one from the Materials Project, and the Materials Project or the COD lists a sample in its space group.", "In its magnetic order, a distortion strains the crystal by up to 1.7% and shifts atoms by up to 0.05 Å, which is averaged out in the structure that is given.", "The search for the ground state has two passes, and its times and messages cover both. That descent is used where it ends clearly lower. The competing phases had no such descent, so a magnetic one may have a lower state too, which would raise the crystal against it.", "The filling of the orbitals can lower the symmetry, and so split sites and k-points that would be equivalent. The space group, polarity and names of k-points here are those of the structure with any slight distortion averaged out. To within 0.01 Å, the relaxed atoms themselves have the space group Cmmm."]}, "run_times": {"relaxation_and_ground_state": ["The learned potential PET-OMat, first guess at the structure, which DFT may not use (6 atoms): 8 s on 4 vCPUs (AMD EPYC).", "r²SCAN single point, 5 runs (6 atoms, spin-polarised): from 13 s (150 k-points) to 3.8 min (640 k-points, light settings) on 4 vCPUs (Intel Xeon), summing to 8.8 min.", "r²SCAN relaxation (6 atoms, 640 k-points, spin-polarised, 7 steps): 29 s on 16 vCPUs (AMD EPYC).", "r²SCAN relaxation, 3 runs (6 atoms, spin-polarised): from 1.9 min (640 k-points, 7 steps) to 2.1 min (1,300 k-points, 5 steps) on 4 vCPUs, summing to 5.9 min.", "r²SCAN single point, 33 runs: from 8 s (6 atoms, 640 k-points, light settings) to 3.9 min (12 atoms, 504 k-points, spin-polarised) on 4 vCPUs, summing to 31 min.", "r²SCAN relaxation (12 atoms, 252 k-points, spin-polarised, 6 steps): 5 s on one H100 GPU.", "r²SCAN relaxation, 10 runs (spin-polarised): from 23 s (6 atoms, 576 k-points, 4 steps) to 4.9 min (12 atoms, 240 k-points, 9 steps) on 4 vCPUs (Intel Xeon), summing to 19 min.", "r²SCAN search for the lowest filling of the orbitals (6 atoms, 150 k-points, spin-polarised): 14 s on 4 vCPUs (Intel Xeon).", "r²SCAN single point with band energies (6 atoms, 1,100 k-points, bands at 408 k-points, spin-polarised): 70 s on 4 vCPUs (Intel Xeon).", "Together these used 4.6 vCPU-hours and 5 s of an H100."]}}